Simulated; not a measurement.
{"material": "RuZn₃ on Si(001)", "family": "metallic compounds on silicon and germanium", "design": {"semiconductor": "Si", "face": "(001)", "contact": "RuZn3"}, "name": "RuZn₃ on Si(001)", "semiconductor": "Si", "semiconductor_face": "(001)", "contact": "RuZn3", "contact_structure": "relaxed from COD 7007706", "contact_space_group": "I4/mmm", "spin": "none, so any magnetic order is left out", "terminating_element": null, "segregated_element": null, "method": "Periodic cells of alternating semiconductor and contact, each with two interfaces and its own orientation of the contact, which takes the strain. The learned potential PET-MAD chose each cell's endings and arrangement. Our DFT code then relaxed all but the semiconductor's middle in r²SCAN (PAW, 480 eV). A barrier joins r²SCAN's Fermi level to the bulk's HSE06 band edges through the electrostatic potential in that middle, with spin–orbit coupling in the valence edge. It and the interface energy are means of the cell's two interfaces. The interface energy is against the bulk semiconductor and the strained contact, whose strain energy is the learned potential's, at the chemical potentials given, which are in the middle of any range that is left free, and against the pure element for any added atoms. That with no reservoir has each cell at the potentials that favour it least, of those that the two crystals allow. A relaxation has settled once its forces are under 0.12 eV/Å and the next step promises under 0.03 eV, or once they are under 0.35 eV/Å and two steps have gained under 0.03 eV.", "check_against_measurements": {"summary": "This method failed its comparison with measurements on such contacts. Against published barriers of 12 compound contacts on Si and Ge, half of them sputtered nitrides and most with one reading, it was 0.30 eV off (root mean square). The difference between two contacts was 0.36 eV off, which is worse than the 0.26 eV of predicting none, and had the right sign in only 7 of 18 pairs that differ by 0.2 eV or more. Three of the nitrides, including the worst miss, had an amorphous layer at the interface, which the calculation lacks, but it fails without them too. SiGe and interface energies are unchecked. So these values are this method's, and aren't known to be a real contact's.", "properties": {}}, "notes": ["every interface is clean and at 0 K; the search lets the outer 3 to 4 Å of each crystal mix, which for a reactive metal can take up most or all of the contact, as that may be only 11 Å thick", "the search is short and can miss the lowest arrangement, and the barriers have no image lowering or band bending", "the k-mesh is shifted to leave out the zone's centre, so states at a band's very edge aren't sampled; a negative barrier means that the Fermi level lies in the band, and its size is rough", "VASP supplied the band edges' small steps from the k-mesh to the true extrema, and the spin–orbit shift"], "caution": "Some of these results are doubtful; see the notes after them.", "electron_barrier_eV": 0.36, "hole_barrier_eV": 0.76, "hse06_band_gap_eV": 1.12, "interface_energy_J_per_m2": 0.7, "interface_energy_with_no_reservoir_J_per_m2": 0.82, "values_are": "means over the cells", "cells_without_a_result": 0, "barrier_standard_error_eV": 0.17, "barrier_standard_error_is": "from these cells' scatter", "chemical_potentials_against_the_elements_eV": {"Si": 0.0, "Ru": -0.34, "Zn": -0.11}, "cells": [{"contact_face": "(001)", "contact_strains_percent": [2.7, 2.7], "area_angstrom2": 59.2, "formula": "Ru16Si74Zn42", "electron_barrier_eV": 0.18, "hole_barrier_eV": 0.93, "interface_energy_J_per_m2": 0.56, "rough_electron_barriers_at_the_semiconductors_upper_and_lower_faces_from_the_field_in_its_middle_eV": [0.24, 0.13], "k_mesh": [4, 4, 1], "largest_force_eV_per_angstrom": 0.048, "relaxation_settled": true, "thickest_mixed_layer_angstrom": 2.0, "contact_atoms": 58, "contact_atoms_over_3.6_angstrom_from_the_semiconductors": 31, "structure_from_the_learned_potential": {"lattice_angstrom": [[7.693, 0.0, 0.0], [0.0, 7.693, 0.0], [3.577, -1.97, 37.764]], "species": ["Zn", "Zn", "Zn", "Zn", "Zn", "Zn", "Zn", "Zn", "Zn", "Si", "Zn", "Ru", "Ru", "Ru", "Ru", "Zn", "Zn", "Si", "Si", "Si", "Si", "Zn", "Si", "Si", "Si", "Si", "Si", "Si", "Si", "Si", "Si", "Si", "Si", "Si", "Si", "Si", "Si", "Si", "Si", "Si", "Si", "Si", "Si", "Si", "Si", "Si", "Si", "Si", "Si", "Si", "Si", "Si", "Si", "Si", "Si", "Si", "Si", "Si", "Si", "Si", "Si", "Si", "Si", "Si", "Si", "Si", "Si", "Si", "Si", "Si", "Si", "Si", "Si", "Si", "Si", "Si", "Si", "Si", "Si", "Si", "Si", "Si", "Si", "Si", "Si", "Si", "Si", "Si", "Zn", "Zn", "Zn", "Si", "Si", "Si", "Ru", "Ru", "Ru", "Ru", "Zn", "Zn", "Zn", "Zn", "Zn", "Zn", "Zn", "Zn", "Zn", "Zn", "Ru", "Ru", "Ru", "Ru", "Zn", "Zn", "Zn", "Zn", "Zn", "Zn", "Zn", "Zn", "Zn", "Zn", "Zn", "Zn", "Zn", "Zn", "Zn", "Zn", "Ru", "Ru", "Ru", "Ru"], "cartesian_positions_angstrom": [[3.852, 1.932, -16.802], [1.918, 7.694, -16.794], [5.788, 7.692, -16.791], [3.853, 5.775, -16.782], [7.7, 5.753, -16.478], [1.859, 3.873, -16.449], [5.847, 3.875, -16.448], [7.7, 1.962, -16.432], [3.852, 3.81, -14.898], [3.856, 0.059, -14.858], [7.699, 7.666, -14.783], [2.193, 1.694, -14.777], [5.514, 1.696, -14.778], [5.497, 6.04, -14.743], [2.208, 6.048, -14.747], [7.701, 5.299, -13.835], [7.7, 2.302, -13.787], [1.982, 3.752, -13.235], [5.728, 3.754, -13.237], [5.711, 0.122, -12.933], [1.995, 0.12, -12.932], [3.852, 5.783, -12.884], [7.701, 3.827, -11.655], [3.856, 3.716, -11.623], [7.699, 0.01, -11.6], [3.853, 0.103, -11.424], [7.697, 5.759, -10.277], [7.698, 1.928, -10.235], [3.85, 5.727, -10.216], [3.85, 1.97, -10.078], [5.792, 5.752, -8.879], [1.908, 5.752, -8.879], [5.813, 1.948, -8.816], [1.888, 1.948, -8.815], [5.779, 7.683, -7.502], [1.919, 7.683, -7.501], [5.785, 3.863, -7.47], [1.912, 3.863, -7.468], [3.849, 3.85, -6.122], [3.849, -0.004, -6.136], [0.001, 3.855, -6.105], [0.001, -0.007, -6.128], [3.846, 5.77, -4.76], [3.846, 1.923, -4.76], [0.0, 5.77, -4.76], [0.0, 1.923, -4.76], [5.77, 1.923, -3.4], [5.77, 5.77, -3.4], [1.923, 1.923, -3.4], [1.923, 5.77, -3.4], [5.77, 3.846, -2.04], [5.77, 7.693, -2.04], [1.923, 3.846, -2.04], [1.923, 7.693, -2.04], [0.0, 0.0, -0.68], [0.0, 3.846, -0.68], [3.846, 0.0, -0.68], [3.846, 3.846, -0.68], [0.0, 1.923, 0.68], [0.0, 5.77, 0.68], [3.846, 1.923, 0.68], [3.846, 5.77, 0.68], [1.923, 5.77, 2.04], [1.923, 1.923, 2.04], [5.77, 5.77, 2.04], [5.77, 1.923, 2.04], [1.923, 7.693, 3.4], [1.923, 3.846, 3.4], [5.77, 7.693, 3.4], [5.77, 3.846, 3.4], [3.846, 3.846, 4.76], [3.846, 0.0, 4.76], [0.0, 3.846, 4.76], [0.0, 0.0, 4.76], [3.851, 5.781, 6.146], [3.845, 1.911, 6.092], [7.658, 5.797, 6.171], [7.721, 1.904, 6.09], [5.786, 1.885, 7.388], [1.936, 1.881, 7.468], [1.918, 5.767, 7.496], [5.727, 5.811, 7.58], [1.795, 3.805, 8.789], [5.636, 3.752, 8.783], [2.205, 7.68, 8.858], [5.83, 0.138, 8.99], [7.519, 3.819, 10.219], [3.671, 3.809, 10.223], [1.633, 6.039, 10.596], [5.517, 5.881, 10.506], [1.627, 1.548, 10.647], [5.496, 1.768, 10.716], [3.677, 7.633, 10.887], [7.386, 7.64, 10.951], [3.627, 2.135, 12.03], [7.378, 2.154, 12.038], [3.597, 5.472, 12.036], [7.433, 5.457, 12.059], [1.677, 3.806, 12.108], [5.509, 3.867, 12.243], [3.567, 7.646, 13.545], [7.434, 7.647, 13.572], [1.652, 1.806, 13.779], [1.662, 5.794, 13.782], [5.511, 5.84, 13.806], [5.507, 1.805, 13.831], [3.566, 3.813, 14.047], [7.449, 3.81, 14.065], [7.444, 1.721, 15.496], [7.439, 5.89, 15.524], [3.568, 1.721, 15.462], [3.581, 5.892, 15.491], [1.66, 7.646, 15.641], [1.661, 3.818, 15.783], [5.51, 7.653, 15.665], [5.508, 3.826, 15.773], [7.432, 7.678, 17.537], [7.428, 3.784, 17.457], [3.58, 7.676, 17.484], [3.585, 3.794, 17.418], [1.676, 1.854, 17.448], [1.685, 5.77, 17.493], [5.486, 1.861, 17.44], [5.483, 5.767, 17.492], [7.427, 1.892, 19.239], [7.43, 5.716, 19.144], [3.583, 1.894, 19.333], [3.583, 5.729, 19.237], [1.774, 7.768, 19.464], [1.759, 3.7, 19.416], [5.39, 7.769, 19.46], [5.408, 3.7, 19.415]]}, "structure_relaxed_in_r2scan": {"lattice_angstrom": [[7.693, 0.0, 0.0], [0.0, 7.693, 0.0], [3.58, -1.98, 37.905]], "species": ["Zn", "Zn", "Zn", "Zn", "Zn", "Zn", "Zn", "Zn", "Zn", "Si", "Zn", "Ru", "Ru", "Ru", "Ru", "Zn", "Zn", "Si", "Si", "Si", "Si", "Zn", "Si", "Si", "Si", "Si", "Si", "Si", "Si", "Si", "Si", "Si", "Si", "Si", "Si", "Si", "Si", "Si", "Si", "Si", "Si", "Si", "Si", "Si", "Si", "Si", "Si", "Si", "Si", "Si", "Si", "Si", "Si", "Si", "Si", "Si", "Si", "Si", "Si", "Si", "Si", "Si", "Si", "Si", "Si", "Si", "Si", "Si", "Si", "Si", "Si", "Si", "Si", "Si", "Si", "Si", "Si", "Si", "Si", "Si", "Si", "Si", "Si", "Si", "Si", "Si", "Si", "Si", "Zn", "Zn", "Zn", "Si", "Si", "Si", "Ru", "Ru", "Ru", "Ru", "Zn", "Zn", "Zn", "Zn", "Zn", "Zn", "Zn", "Zn", "Zn", "Zn", "Ru", "Ru", "Ru", "Ru", "Zn", "Zn", "Zn", "Zn", "Zn", "Zn", "Zn", "Zn", "Zn", "Zn", "Zn", "Zn", "Zn", "Zn", "Zn", "Zn", "Ru", "Ru", "Ru", "Ru"], "cartesian_positions_angstrom": [[3.852, 1.941, -16.811], [1.926, 7.699, -16.821], [5.779, 7.699, -16.825], [3.852, 5.76, -16.816], [7.702, 5.734, -16.536], [1.857, 3.865, -16.508], [5.854, 3.866, -16.496], [7.702, 1.976, -16.486], [3.851, 3.8, -14.963], [3.853, 0.038, -14.983], [7.698, 7.667, -14.889], [2.184, 1.685, -14.766], [5.522, 1.686, -14.769], [5.523, 6.026, -14.772], [2.182, 6.026, -14.77], [7.699, 5.314, -13.861], [7.699, 2.289, -13.84], [1.979, 3.752, -13.257], [5.725, 3.752, -13.258], [5.721, 0.086, -12.988], [1.984, 0.085, -12.987], [3.854, 5.78, -12.946], [7.698, 3.835, -11.668], [3.851, 3.721, -11.641], [7.698, 0.004, -11.614], [3.852, 0.086, -11.468], [7.696, 5.76, -10.274], [7.697, 1.927, -10.252], [3.85, 5.727, -10.218], [3.85, 1.958, -10.104], [5.793, 5.748, -8.878], [1.907, 5.748, -8.878], [5.814, 1.947, -8.828], [1.886, 1.947, -8.829], [5.78, 7.682, -7.507], [1.918, 7.682, -7.508], [5.785, 3.86, -7.47], [1.913, 3.86, -7.471], [3.848, 3.849, -6.123], [3.848, -0.002, -6.139], [0.002, 3.853, -6.106], [0.002, -0.006, -6.13], [3.846, 5.77, -4.76], [3.846, 1.923, -4.76], [0.0, 5.77, -4.76], [0.0, 1.923, -4.76], [5.77, 1.923, -3.4], [5.77, 5.77, -3.4], [1.923, 1.923, -3.4], [1.923, 5.77, -3.4], [5.77, 3.846, -2.04], [5.77, 7.693, -2.04], [1.923, 3.846, -2.04], [1.923, 7.693, -2.04], [0.0, 0.0, -0.68], [0.0, 3.846, -0.68], [3.846, 0.0, -0.68], [3.846, 3.846, -0.68], [0.0, 1.923, 0.68], [0.0, 5.77, 0.68], [3.846, 1.923, 0.68], [3.846, 5.77, 0.68], [1.923, 5.77, 2.04], [1.923, 1.923, 2.04], [5.77, 5.77, 2.04], [5.77, 1.923, 2.04], [1.923, 7.693, 3.4], [1.923, 3.846, 3.4], [5.77, 7.693, 3.4], [5.77, 3.846, 3.4], [3.846, 3.846, 4.76], [3.846, 0.0, 4.76], [0.0, 3.846, 4.76], [0.0, 0.0, 4.76], [3.848, 5.777, 6.126], [3.833, 1.915, 6.093], [7.643, 5.796, 6.156], [7.712, 1.906, 6.097], [5.774, 1.885, 7.398], [1.927, 1.887, 7.488], [1.911, 5.772, 7.461], [5.719, 5.814, 7.572], [1.799, 3.839, 8.798], [5.64, 3.754, 8.79], [2.289, 7.65, 8.849], [5.805, 0.162, 9.024], [7.518, 3.83, 10.27], [3.66, 3.822, 10.266], [1.642, 6.036, 10.664], [5.533, 5.841, 10.486], [1.615, 1.571, 10.581], [5.505, 1.785, 10.785], [3.694, 7.624, 10.856], [7.398, 7.632, 10.941], [3.593, 2.116, 11.989], [7.421, 2.146, 12.037], [3.648, 5.478, 12.043], [7.396, 5.466, 12.079], [1.687, 3.832, 12.17], [5.513, 3.829, 12.325], [3.573, 7.642, 13.563], [7.433, 7.643, 13.605], [1.657, 1.822, 13.837], [1.667, 5.804, 13.803], [5.516, 5.813, 13.901], [5.512, 1.784, 13.844], [3.573, 3.798, 14.065], [7.457, 3.804, 14.094], [7.43, 1.725, 15.556], [7.478, 5.885, 15.574], [3.589, 1.714, 15.507], [3.55, 5.886, 15.534], [1.664, 7.662, 15.708], [1.671, 3.815, 15.813], [5.512, 7.634, 15.735], [5.508, 3.809, 15.81], [7.438, 7.662, 17.598], [7.436, 3.779, 17.532], [3.582, 7.659, 17.545], [3.586, 3.797, 17.485], [1.679, 1.853, 17.515], [1.689, 5.757, 17.579], [5.493, 1.851, 17.512], [5.486, 5.749, 17.566], [7.433, 1.875, 19.342], [7.432, 5.716, 19.277], [3.591, 1.876, 19.409], [3.586, 5.729, 19.37], [1.773, 7.769, 19.54], [1.767, 3.683, 19.49], [5.402, 7.756, 19.532], [5.408, 3.692, 19.484]]}}, {"contact_face": "(001)", "contact_strains_percent": [2.7, 2.7], "area_angstrom2": 74.0, "formula": "Ru21Si85Zn51", "electron_barrier_eV": 0.53, "hole_barrier_eV": 0.59, "interface_energy_J_per_m2": 0.84, "rough_electron_barriers_at_the_semiconductors_upper_and_lower_faces_from_the_field_in_its_middle_eV": [0.42, 0.65], "depth_of_the_deepest_atom_whose_bonding_differs_from_the_bulks_angstrom": 5.4, "k_mesh": [4, 4, 1], "largest_force_eV_per_angstrom": 0.059, "relaxation_settled": true, "thickest_mixed_layer_angstrom": 2.8, "contact_atoms": 72, "contact_atoms_over_3.6_angstrom_from_the_semiconductors": 44, "structure_from_the_learned_potential": {"lattice_angstrom": [[3.846, 7.693, 0.0], [-7.693, 3.846, 0.0], [0.776, -3.169, 36.271]], "species": ["Zn", "Zn", "Zn", "Zn", "Zn", "Zn", "Zn", "Zn", "Zn", "Zn", "Ru", "Ru", "Ru", "Zn", "Zn", "Ru", "Zn", "Zn", "Zn", "Zn", "Si", "Si", "Si", "Si", "Si", "Si", "Si", "Si", "Si", "Si", "Si", "Si", "Si", "Si", "Si", "Si", "Si", "Si", "Si", "Si", "Si", "Si", "Si", "Si", "Si", "Si", "Si", "Si", "Si", "Si", "Si", "Si", "Si", "Si", "Si", "Si", "Si", "Si", "Si", "Si", "Si", "Si", "Si", "Si", "Si", "Si", "Si", "Si", "Si", "Si", "Si", "Si", "Si", "Si", "Si", "Si", "Si", "Si", "Si", "Si", "Si", "Si", "Si", "Si", "Si", "Si", "Si", "Si", "Si", "Si", "Si", "Si", "Si", "Si", "Si", "Si", "Si", "Ru", "Si", "Si", "Si", "Zn", "Ru", "Si", "Si", "Si", "Si", "Zn", "Zn", "Zn", "Ru", "Si", "Zn", "Ru", "Ru", "Ru", "Ru", "Zn", "Zn", "Zn", "Zn", "Zn", "Zn", "Zn", "Zn", "Zn", "Zn", "Ru", "Ru", "Ru", "Ru", "Ru", "Zn", "Zn", "Zn", "Zn", "Zn", "Zn", "Zn", "Zn", "Zn", "Zn", "Zn", "Zn", "Zn", "Zn", "Zn", "Zn", "Zn", "Zn", "Zn", "Zn", "Ru", "Ru", "Ru", "Ru", "Ru"], "cartesian_positions_angstrom": [[-1.076, 7.807, -15.55], [-4.557, 2.769, -15.399], [-1.568, 5.166, -15.418], [-1.9, 2.349, -15.373], [1.221, 4.683, -15.357], [-3.443, 10.835, -15.334], [1.636, 7.334, -15.419], [-3.801, 8.226, -15.194], [0.804, 2.018, -15.199], [-4.166, 5.591, -15.066], [-0.455, 3.719, -13.724], [0.407, 8.689, -13.754], [-5.777, 4.161, -13.588], [0.234, 6.147, -13.548], [-3.107, 3.662, -13.475], [-2.304, 7.009, -13.449], [-2.192, 9.438, -13.343], [-0.865, 1.006, -13.292], [-5.526, 6.809, -13.086], [-1.866, 5.055, -11.894], [-0.46, 7.743, -11.755], [-3.723, 7.616, -11.613], [0.362, 3.823, -11.535], [-7.031, 3.894, -11.534], [-4.529, 3.936, -11.465], [-0.169, 9.625, -10.284], [-3.772, 9.617, -10.31], [0.072, 5.85, -10.268], [0.105, 1.917, -10.172], [-3.904, 5.808, -10.124], [-1.967, 1.914, -8.997], [1.993, 5.831, -8.909], [-1.888, 5.73, -8.871], [-1.964, 9.59, -8.79], [-5.77, 5.8, -8.702], [-1.92, 3.798, -7.536], [1.929, 7.735, -7.532], [-1.925, 7.657, -7.476], [1.931, 3.925, -7.468], [-5.774, 3.831, -7.436], [0.013, 7.689, -6.136], [-3.827, 3.838, -6.125], [-3.842, 7.695, -6.112], [-7.711, 3.854, -6.118], [-0.01, 3.851, -6.134], [0.0, 9.616, -4.76], [-3.846, 5.77, -4.76], [-3.846, 9.616, -4.76], [0.0, 1.923, -4.76], [0.0, 5.77, -4.76], [1.923, 5.77, -3.4], [-1.923, 1.923, -3.4], [-1.923, 5.77, -3.4], [-1.923, 9.616, -3.4], [-5.77, 5.77, -3.4], [1.923, 7.693, -2.04], [-1.923, 3.846, -2.04], [-1.923, 7.693, -2.04], [-5.77, 3.846, -2.04], [-5.77, 7.693, -2.04], [-3.846, 7.693, -0.68], [-7.693, 3.846, -0.68], [0.0, 3.846, -0.68], [0.0, 7.693, -0.68], [-3.846, 3.846, -0.68], [-3.846, 9.616, 0.68], [0.0, 1.923, 0.68], [0.0, 5.77, 0.68], [0.0, 9.616, 0.68], [-3.846, 5.77, 0.68], [-1.923, 5.77, 2.04], [-1.923, 9.616, 2.04], [-5.77, 5.77, 2.04], [1.923, 5.77, 2.04], [-1.923, 1.923, 2.04], [-1.923, 7.693, 3.4], [-5.77, 3.846, 3.4], [-5.77, 7.693, 3.4], [1.923, 7.693, 3.4], [-1.923, 3.846, 3.4], [0.0, 3.846, 4.76], [0.0, 7.693, 4.76], [-3.846, 3.846, 4.76], [-3.846, 7.693, 4.76], [-3.846, 11.539, 4.76], [-0.059, 5.788, 6.084], [-0.013, 9.596, 6.141], [-3.941, 5.782, 6.093], [-3.748, 9.627, 6.181], [0.011, 1.888, 6.119], [1.884, 5.819, 7.343], [-2.008, 5.851, 7.37], [-1.89, 1.748, 7.473], [-5.814, 5.732, 7.543], [-1.74, 9.816, 7.753], [-2.103, 3.844, 8.553], [-2.089, 7.74, 8.78], [-3.992, 9.383, 8.815], [1.594, 3.945, 8.771], [2.033, 7.534, 9.142], [-4.291, 3.804, 9.372], [-0.698, 1.97, 9.838], [-5.783, 5.605, 9.884], [-6.535, 3.245, 9.901], [-0.146, 7.208, 10.015], [-0.362, 4.586, 10.046], [-4.718, 7.799, 10.73], [-3.457, 5.724, 11.033], [-2.205, 3.384, 11.491], [-1.205, 8.762, 11.564], [1.743, 8.286, 11.626], [-7.24, 4.617, 11.71], [1.424, 5.775, 11.758], [-4.864, 3.575, 11.745], [-3.737, 9.766, 11.765], [0.506, 3.238, 11.875], [-1.082, 5.987, 11.865], [-2.685, 7.66, 13.253], [-3.431, 2.235, 13.462], [-3.022, 4.962, 13.437], [-5.677, 5.416, 13.474], [-5.294, 8.052, 13.461], [-0.798, 1.961, 13.665], [0.122, 7.335, 13.634], [2.754, 6.995, 13.735], [-2.274, 10.354, 13.731], [-0.306, 4.631, 13.808], [1.534, 8.551, 15.36], [-4.507, 3.875, 15.237], [0.927, 3.044, 15.316], [-1.598, 6.248, 15.241], [-3.788, 9.07, 15.254], [-1.117, 8.853, 15.455], [-7.238, 4.244, 15.538], [-1.89, 3.498, 15.505], [-4.174, 6.5, 15.364], [1.23, 5.787, 15.579], [0.005, 7.363, 17.25], [-2.244, 10.366, 17.238], [-0.719, 1.953, 17.264], [-3.043, 5.033, 17.229], [-5.282, 8.032, 17.263], [-3.464, 2.369, 17.264], [-5.677, 5.339, 17.254], [-0.362, 4.639, 17.231], [-2.638, 7.706, 17.26], [2.788, 6.925, 17.225], [1.579, 8.511, 19.009], [-4.591, 3.853, 19.114], [0.837, 3.049, 18.951], [-1.498, 6.199, 18.998], [-3.761, 9.191, 19.035], [-1.056, 8.952, 19.27], [-7.275, 4.15, 19.184], [-1.989, 3.504, 19.215], [-4.131, 6.46, 19.222], [1.23, 5.833, 19.07]]}, "structure_relaxed_in_r2scan": {"lattice_angstrom": [[3.846, 7.693, 0.0], [-7.693, 3.846, 0.0], [0.786, -3.153, 36.367]], "species": ["Zn", "Zn", "Zn", "Zn", "Zn", "Zn", "Zn", "Zn", "Zn", "Zn", "Ru", "Ru", "Ru", "Zn", "Zn", "Ru", "Zn", "Zn", "Zn", "Zn", "Si", "Si", "Si", "Si", "Si", "Si", "Si", "Si", "Si", "Si", "Si", "Si", "Si", "Si", "Si", "Si", "Si", "Si", "Si", "Si", "Si", "Si", "Si", "Si", "Si", "Si", "Si", "Si", "Si", "Si", "Si", "Si", "Si", "Si", "Si", "Si", "Si", "Si", "Si", "Si", "Si", "Si", "Si", "Si", "Si", "Si", "Si", "Si", "Si", "Si", "Si", "Si", "Si", "Si", "Si", "Si", "Si", "Si", "Si", "Si", "Si", "Si", "Si", "Si", "Si", "Si", "Si", "Si", "Si", "Si", "Si", "Si", "Si", "Si", "Si", "Si", "Si", "Ru", "Si", "Si", "Si", "Zn", "Ru", "Si", "Si", "Si", "Si", "Zn", "Zn", "Zn", "Ru", "Si", "Zn", "Ru", "Ru", "Ru", "Ru", "Zn", "Zn", "Zn", "Zn", "Zn", "Zn", "Zn", "Zn", "Zn", "Zn", "Ru", "Ru", "Ru", "Ru", "Ru", "Zn", "Zn", "Zn", "Zn", "Zn", "Zn", "Zn", "Zn", "Zn", "Zn", "Zn", "Zn", "Zn", "Zn", "Zn", "Zn", "Zn", "Zn", "Zn", "Zn", "Ru", "Ru", "Ru", "Ru", "Ru"], "cartesian_positions_angstrom": [[-1.099, 7.786, -15.54], [-4.565, 2.746, -15.423], [-1.589, 5.129, -15.415], [-1.919, 2.336, -15.394], [1.2, 4.646, -15.381], [-3.474, 10.823, -15.343], [1.617, 7.312, -15.434], [-3.821, 8.202, -15.226], [0.792, 2.004, -15.239], [-4.19, 5.55, -15.131], [-0.46, 3.672, -13.707], [0.399, 8.67, -13.763], [-5.797, 4.161, -13.6], [0.206, 6.119, -13.551], [-3.152, 3.65, -13.464], [-2.362, 7.008, -13.431], [-2.211, 9.434, -13.332], [-0.846, 0.95, -13.302], [-5.479, 6.846, -13.119], [-1.849, 5.041, -11.916], [-0.422, 7.748, -11.758], [-3.723, 7.61, -11.572], [0.405, 3.821, -11.54], [-6.984, 3.881, -11.498], [-4.542, 3.939, -11.444], [-0.163, 9.619, -10.278], [-3.767, 9.612, -10.282], [0.096, 5.854, -10.273], [0.107, 1.922, -10.174], [-3.922, 5.8, -10.101], [-1.96, 1.912, -8.988], [1.999, 5.827, -8.882], [-1.882, 5.732, -8.88], [-1.947, 9.584, -8.774], [-5.782, 5.801, -8.679], [-1.917, 3.802, -7.541], [1.933, 7.736, -7.523], [-1.92, 7.65, -7.47], [1.926, 3.922, -7.446], [-5.774, 3.826, -7.425], [0.015, 7.688, -6.132], [-3.824, 3.841, -6.125], [-3.838, 7.692, -6.107], [-7.709, 3.856, -6.112], [-0.016, 3.853, -6.126], [0.0, 9.616, -4.76], [-3.846, 5.77, -4.76], [-3.846, 9.616, -4.76], [0.0, 1.923, -4.76], [0.0, 5.77, -4.76], [1.923, 5.77, -3.4], [-1.923, 1.923, -3.4], [-1.923, 5.77, -3.4], [-1.923, 9.616, -3.4], [-5.77, 5.77, -3.4], [1.923, 7.693, -2.04], [-1.923, 3.846, -2.04], [-1.923, 7.693, -2.04], [-5.77, 3.846, -2.04], [-5.77, 7.693, -2.04], [-3.846, 7.693, -0.68], [-7.693, 3.846, -0.68], [0.0, 3.846, -0.68], [0.0, 7.693, -0.68], [-3.846, 3.846, -0.68], [-3.846, 9.616, 0.68], [0.0, 1.923, 0.68], [0.0, 5.77, 0.68], [0.0, 9.616, 0.68], [-3.846, 5.77, 0.68], [-1.923, 5.77, 2.04], [-1.923, 9.616, 2.04], [-5.77, 5.77, 2.04], [1.923, 5.77, 2.04], [-1.923, 1.923, 2.04], [-1.923, 7.693, 3.4], [-5.77, 3.846, 3.4], [-5.77, 7.693, 3.4], [1.923, 7.693, 3.4], [-1.923, 3.846, 3.4], [0.0, 3.846, 4.76], [0.0, 7.693, 4.76], [-3.846, 3.846, 4.76], [-3.846, 7.693, 4.76], [-3.846, 11.539, 4.76], [-0.07, 5.791, 6.097], [-0.015, 9.609, 6.112], [-3.934, 5.782, 6.101], [-3.729, 9.634, 6.156], [-0.0, 1.889, 6.122], [1.928, 5.736, 7.277], [-2.006, 5.868, 7.409], [-1.918, 1.724, 7.469], [-5.823, 5.747, 7.522], [-1.753, 9.828, 7.694], [-2.113, 3.823, 8.557], [-2.105, 7.824, 8.756], [-4.091, 9.368, 8.894], [1.537, 3.911, 8.735], [1.974, 7.514, 9.161], [-4.329, 3.796, 9.296], [-0.692, 1.927, 9.839], [-5.791, 5.596, 9.879], [-6.532, 3.187, 9.931], [-0.189, 7.234, 10.036], [-0.365, 4.533, 10.075], [-4.75, 7.764, 10.726], [-3.45, 5.694, 10.987], [-2.21, 3.367, 11.493], [-1.261, 8.741, 11.553], [1.717, 8.3, 11.664], [-7.25, 4.589, 11.71], [1.427, 5.747, 11.734], [-4.881, 3.566, 11.705], [-3.728, 9.708, 11.789], [0.509, 3.208, 11.891], [-1.08, 5.97, 11.845], [-2.694, 7.65, 13.304], [-3.459, 2.239, 13.461], [-3.028, 4.969, 13.443], [-5.672, 5.392, 13.484], [-5.324, 8.031, 13.502], [-0.81, 1.954, 13.668], [0.1, 7.324, 13.656], [2.736, 6.965, 13.736], [-2.269, 10.347, 13.739], [-0.313, 4.608, 13.823], [1.53, 8.564, 15.357], [-4.497, 3.854, 15.261], [0.901, 2.986, 15.343], [-1.601, 6.238, 15.258], [-3.81, 9.078, 15.271], [-1.13, 8.847, 15.496], [-7.24, 4.201, 15.554], [-1.885, 3.499, 15.537], [-4.184, 6.491, 15.406], [1.217, 5.771, 15.59], [0.019, 7.343, 17.29], [-2.26, 10.355, 17.29], [-0.725, 1.924, 17.311], [-3.042, 5.021, 17.277], [-5.309, 8.019, 17.285], [-3.448, 2.336, 17.316], [-5.684, 5.334, 17.297], [-0.35, 4.622, 17.269], [-2.658, 7.69, 17.284], [2.756, 6.914, 17.282], [1.569, 8.497, 19.086], [-4.588, 3.83, 19.14], [0.828, 3.042, 19.026], [-1.492, 6.193, 19.054], [-3.786, 9.184, 19.088], [-1.102, 8.923, 19.342], [-7.266, 4.152, 19.262], [-1.968, 3.516, 19.295], [-4.135, 6.448, 19.298], [1.218, 5.788, 19.154]]}}], "notes_on_the_results": {"notes": ["in all of its cells the two crystals have mixed, so the interface isn't abrupt: the barrier there is that of the mixed layer found, and not of the contact's own crystal and face, and the interface energy includes the heat of that reaction, as far as this thin cell and short search let it go", "the search could add or remove atoms at the chemical potentials given, as if from a reservoir, and the interface energy includes what that gained; had the two crystals been their only source, with pure elements left over, the same cells would give 0.82 J/m², or less if those elements reacted in turn"]}, "run_times": ["structure search with the learned potential PET-MAD, 2 runs (132 to 157 atoms): 1,355 to 1,409 s each on 16 vCPUs (AMD EPYC).", "r²SCAN relaxation in our DFT code, 2 runs (132 to 157 atoms): 115 to 147 s each on 16 vCPUs (AMD EPYC, Intel Xeon).", "r²SCAN single point in our DFT code (132 atoms): 363 s on 16 vCPUs (AMD EPYC).", "r²SCAN single point in our DFT code (157 atoms): 311 s on 16 vCPUs (AMD EPYC)."]}